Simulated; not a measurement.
{"film": "densified amorphous SiO₂", "guest": "Ba", "charge": "+2", "method": "Plane-wave PAW DFT in our DFT code, at Γ, in fixed periodic cells with one added atom of the guest. Many starts were proposed by a learned potential, and r²SCAN found every structure here, with a cutoff of 330 eV, coarse grids and a held total spin. Energies are single points at those structures, with a free spin and the program's search for lower electronic states, in r²SCAN, r²SCAN+rVV10 and PBEsol at 570 eV, and in HSE06 and DD-PBE0 at 510 eV. (The cutoffs are smooth, and the program's warnings quote their upper ends, 10% higher.) Another method may prefer another site, spin or path than r²SCAN's. DD-PBE0 is PBE0 with 1/ε∞ of exact exchange, here 0.43. A full shell with a wide gap was tested for a magnetic state only in r²SCAN. There is no spin–orbit coupling, and no thermal or zero-point term. A cell's highest filled and lowest empty Kohn–Sham levels are given where they lie at the guest, shifted for its images, which can put them outside the gap.", "cells": "The film is modelled by 5 periodic cells, with no surface, which were chosen from 12 for a low energy and a wide gap. Each was built from chosen groups, with no dangling bond, by Wooten, Winer and Weaire's bond switching on our own rough springs, at a chosen 2.7 g/cm³, so its chemistry is assumed, and a deposited film has more defects. The learned potential PET-MAD-S 1.6 then relaxed each, with or without a brief anneal, and kept whichever of 40 or more local disturbances lowered it, and r²SCAN+rVV10 relaxed it to zero stress. This record uses 2 of them.", "check_against_measurements": "This film and charge haven't been checked. In the method's main check, which it missed, singly charged ions' barriers in SiO₂ and As₂Se₃ were about a quarter too low. Six looser comparisons were from 56% too low to 31% too high, and four disputed or doubtful measurements were missed by factors of 2 to 9.", "known_errors": "Cells' barriers scatter by a median 21% of their mean. A missed chain leaves a barrier too high, and a missed site too low. Searched twice as hard from another seed, 11 barriers under 2.8 eV moved by a mean of 7% (37% at worst). Higher ones are usually too high: 11 moved by a mean of 12% (39% at worst), mostly downwards. The RPA, at r²SCAN's structures, differed from 113 full shells' barriers by a mean of 4%, and VASP's r²SCAN from 14 barriers by 1%. In cells four times as large, 9 barriers at charge +1 moved by a mean of 1.4%, and 3 other saddles weren't found again. Real films have rarer and deeper traps, and other defects, than a few small cells do.", "film_alone": {"atoms_in_a_cell": {"Si": 40, "O": 80}, "density_g_per_cm3": 2.57, "r²SCAN_permittivity_at_Γ_as_a_median_of_three_cells": {"static": 4.32, "optical": 2.33}, "gap_at_Γ_eV": {"r²SCAN": 6.37, "r²SCAN+rVV10": 6.26, "PBEsol": 5.62, "HSE06": 7.54, "DD-PBE0": 10.23}}, "definitions": "A cell's barrier is the highest top on the lowest chain of hops found that takes the guest from its lowest site to a site at least 10 Å away, and counts from the lowest site. The search, in r²SCAN, pulled the guest from the low sites in many directions, ran elastic bands between some of them, converged the saddles that mattered, and relaxed to both sides of each. The other methods were run only at the first site and r²SCAN's one or two highest tops, so they can miss their own highest. It's that atom's own barrier, with no field and no other defect. The charge is the whole cell's, and the barrier has no correction for its images. The film's strain energy is that of its atoms as they stand, with the guest taken away, over the untouched film. Its lasting change compares the last site with the first, each emptied and relaxed. Two of the film's atoms count as bonded up to 0.33 Å over their covalent radii's sum, unless both are Si, Ge, B or P and they share two or more N, O or C neighbours. A bond is listed as broken or made only if their distance also changes by over 0.5 Å, and a metal's contacts with metals, Si or Ge aren't listed.", "this_charge's_mean_energy_over_the_stablest_at_mid-gap_eV": {"r²SCAN": 0.0, "HSE06": 0.0}, "mean_barrier_eV": {"r²SCAN": 3.02, "r²SCAN+rVV10": 3.0, "PBEsol": 2.62, "HSE06": 2.97, "DD-PBE0": 2.97}, "methods_spread_percent_of_r²SCAN's": 13, "methods_agree_on_the_cells'_order": true, "rates": {"about": "log₁₀ of the rate a second of such a move, from each method's mean barrier, with an assumed prefactor of 10¹³ a second, no field, and the film and the charge unchanged. An error of 0.2 eV is 1.5 powers of ten at 400 °C.", "100 °C": {"r²SCAN": -27.8, "r²SCAN+rVV10": -27.5, "PBEsol": -22.4, "HSE06": -27.1, "DD-PBE0": -27.1, "r²SCAN's_slowest_and_fastest_cells": [-35.2, -20.4]}, "400 °C": {"r²SCAN": -9.6, "r²SCAN+rVV10": -9.5, "PBEsol": -6.6, "HSE06": -9.2, "DD-PBE0": -9.2, "r²SCAN's_slowest_and_fastest_cells": [-13.7, -5.5]}}, "by_cell": {"cell 1": {"search": "4 paths that a learned potential proposed, 302 pulls and 9 bands met 20 sites and 18 converged saddles, in 6,822 force calls, until nothing was left to try.", "barrier_eV": {"r²SCAN": 3.57, "r²SCAN+rVV10": 3.55, "PBEsol": 3.12, "HSE06": 3.54, "DD-PBE0": 3.59}, "r²SCAN": {"lowest_site": {"film's_bonds_changed": "none", "neighbours_Å": "O 2.67, O 2.68, O 2.72, O 2.79, O 2.83, O 3.04, O 3.22, O 3.24, O 3.35", "guest's_Bader_charge_e": 1.72, "cell's_moment_μB": 0, "film's_strain_energy_eV": 1.17, "atoms_within_3.6_Å_of_the_guest_xyz": "O -2.44 -0.55 0.93; O 2.25 -1.45 0.15; O 1.77 1.54 -1.37; O 0.73 -1.58 2.17; O -1.83 -1.68 -1.35; O 1.38 2.55 0.89; O 1.59 -1.52 -2.35; O -0.56 1.67 -2.72; Si -3.07 -1.08 -0.50; O -1.79 1.38 2.47; Si 0.71 2.53 -2.18; Si 1.99 -2.40 1.46; Si 2.61 2.29 -0.15; Si 2.89 -1.62 -1.36"}, "highest_top": {"distance_from_the_lowest_site_Å": 5.8, "film's_bonds_changed_since_then": "none", "neighbours_Å": "O 2.38, O 2.48, O 2.48, O 2.67, O 2.67, O 2.90, O 3.16, O 3.36", "guest's_Bader_charge_e": 1.64, "cell's_moment_μB": 0, "film's_strain_energy_eV": 3.02, "atoms_within_3.6_Å_of_the_guest_xyz": "O 2.13 -0.39 -1.00; O -2.24 -0.83 -0.66; O -0.14 2.14 1.25; O -2.00 0.39 1.72; O -0.21 -2.51 -0.92; O 2.06 2.04 -0.05; Si 2.48 1.17 -1.37; Si -1.12 1.58 2.45; O 1.79 -2.54 0.54; Si -1.77 -2.30 -1.28; Si -3.10 -0.31 0.67; Si 2.89 -1.60 -0.18; O 1.45 1.58 -2.54; Si 0.38 -3.31 0.39; O -0.58 -2.89 1.62; Si 1.17 3.06 0.83"}, "hops": [{"top_eV": 1.41, "neighbours_at_the_top_Å": "O 2.56, O 2.60, O 2.64, O 2.64, O 2.71, O 2.86, O 2.89, O 3.16", "next_site_eV": 0.22, "neighbours_there_Å": "O 2.60, O 2.68, O 2.73, O 2.74, O 2.89, O 2.94, O 3.00, O 3.11, O 3.23", "guest_moves_Å": 6.4, "film's_largest_move_Å": 0.3, "lesser_sites_passed": 1}, {"top_eV": 3.57, "neighbours_at_the_top_Å": "O 2.38, O 2.48, O 2.48, O 2.67, O 2.67, O 2.90, O 3.16, O 3.36", "next_site_eV": 0.85, "neighbours_there_Å": "O 2.58, O 2.60, O 2.66, O 2.67, O 2.79, O 2.87, O 2.92, O 3.11, O 3.21, O 3.26", "guest_moves_Å": 6.0, "film's_largest_move_Å": 0.3}, {"top_eV": 1.14, "neighbours_at_the_top_Å": "O 2.49, O 2.56, O 2.67, O 2.73, O 3.00, O 3.09, O 3.19", "next_site_eV": 0.25, "neighbours_there_Å": "O 2.63, O 2.64, O 2.73, O 2.76, O 2.77, O 2.83", "guest_moves_Å": 2.7, "film's_largest_move_Å": 0.3}, {"top_eV": 1.77, "neighbours_at_the_top_Å": "O 2.51, O 2.52, O 2.64, O 2.80, O 2.99, O 3.08, O 3.11, O 3.14, O 3.19, O 3.39", "next_site_eV": 0.68, "neighbours_there_Å": "O 2.51, O 2.62, O 2.71, O 2.71, O 2.81, O 2.83, O 2.96, O 2.99, O 2.99, O 3.05, O 3.15", "guest_moves_Å": 4.0, "film's_largest_move_Å": 0.4}], "film's_bonds_changed_at_the_end": "none", "lasting_change_in_the_film_eV": 0.0}}, "cell 2": {"search": "169 pulls and 9 bands met 18 sites and 10 converged saddles, in 4,110 force calls, of which the last 3,652 gained little or nothing.", "barrier_eV": {"r²SCAN": 2.47, "r²SCAN+rVV10": 2.46, "PBEsol": 2.12, "HSE06": 2.4, "DD-PBE0": 2.35}, "r²SCAN": {"lowest_site": {"film's_bonds_changed": "none", "neighbours_Å": "O 2.77, O 3.00, O 3.02, O 3.07, O 3.09, O 3.15, O 3.17, O 3.25, O 3.32, O 3.40", "guest's_Bader_charge_e": 1.76, "cell's_moment_μB": 0, "film's_strain_energy_eV": 1.01, "atoms_within_3.6_Å_of_the_guest_xyz": "O 0.45 2.68 0.55; O -0.29 -2.84 -0.94; O -0.49 -0.99 -2.81; O -1.18 1.43 -2.44; O 1.39 1.50 -2.31; O -1.52 1.86 2.04; O 2.40 -0.83 -1.91; O 2.34 0.27 2.24; O -3.24 -0.64 0.30; O 2.85 1.83 0.31; O 0.38 -1.15 3.36"}, "highest_top": {"distance_from_the_lowest_site_Å": 7.6, "film's_bonds_changed_since_then": "none", "neighbours_Å": "O 2.49, O 2.53, O 2.71, O 2.85, O 2.92, O 3.02, O 3.08, O 3.12", "guest's_Bader_charge_e": 1.68, "cell's_moment_μB": 0, "film's_strain_energy_eV": 2.16, "atoms_within_3.6_Å_of_the_guest_xyz": "O -0.29 -2.03 -1.41; O -0.58 2.46 0.21; O 1.19 1.43 1.97; O 0.32 -2.66 0.98; O 2.22 -1.82 -0.58; Si 0.89 -2.78 -0.55; O -2.41 1.27 -1.32; Si -0.09 2.43 1.81; O 3.00 0.31 0.63; O -0.16 2.15 -2.26; Si -1.37 2.55 -1.25; O -1.32 1.64 2.46; Si 2.65 0.71 2.19; Si -1.81 -2.28 -2.03; O -2.19 -0.88 -2.70"}, "hops": [{"top_eV": 1.88, "neighbours_at_the_top_Å": "O 2.50, O 2.63, O 2.71, O 2.73, O 2.85, O 3.02, O 3.04, O 3.18, O 3.35", "next_site_eV": 1.47, "neighbours_there_Å": "O 2.53, O 2.62, O 2.71, O 2.72, O 2.73, O 2.78, O 2.83, O 2.85", "guest_moves_Å": 3.4, "film's_largest_move_Å": 0.5}, {"top_eV": 2.43, "neighbours_at_the_top_Å": "O 2.43, O 2.63, O 2.70, O 2.72, O 2.84, O 2.90, O 3.38", "next_site_eV": 0.25, "neighbours_there_Å": "O 2.60, O 2.72, O 2.85, O 2.87, O 2.94, O 2.94, O 3.02, O 3.06, O 3.19, O 3.21", "guest_moves_Å": 3.7, "film's_largest_move_Å": 0.6}, {"top_eV": 2.47, "neighbours_at_the_top_Å": "O 2.49, O 2.53, O 2.71, O 2.85, O 2.92, O 3.02, O 3.08, O 3.12", "next_site_eV": 0.05, "neighbours_there_Å": "O 2.75, O 2.79, O 2.80, O 2.80, O 2.84, O 2.90, O 2.97, O 3.23, O 3.28", "guest_moves_Å": 4.6, "film's_largest_move_Å": 0.5}, {"top_eV": 1.57, "neighbours_at_the_top_Å": "O 2.45, O 2.69, O 2.70, O 2.84, O 3.15, O 3.19, O 3.23, O 3.32", "next_site_eV": 0.83, "neighbours_there_Å": "O 2.58, O 2.66, O 2.73, O 2.76, O 2.86, O 2.92, O 3.05, O 3.09, O 3.14", "guest_moves_Å": 3.2, "film's_largest_move_Å": 0.2}], "film's_bonds_changed_at_the_end": "none", "lasting_change_in_the_film_eV": 0.0}}}, "run_times": ["further relaxations at one charge, in r²SCAN at the searches' cutoff, in our DFT code, 2 runs (121 atoms): 42 s each on one H100.", "a stretch of the search for hops, in r²SCAN at the searches' cutoff, in our DFT code, 3 runs (121 atoms): 285 to 408 s each on one H100.", "searches for saddles and their ends with a learned potential, and not DFT, 2 runs (121 atoms): 276 to 277 s each on one shared H100.", "saddles from proposed paths, in r²SCAN at the searches' cutoff, in our DFT code (121 atoms): 39 s on one H100.", "single points in r²SCAN, with the search for lower states, in our DFT code, 6 runs (120 to 121 atoms): 89 to 383 s each on 8 vCPUs (AMD EPYC 9755).", "single points in r²SCAN, then r²SCAN+rVV10, then PBEsol, with the search for lower states, in our DFT code, 5 runs (121 atoms): 67 to 123 s each on 8 vCPUs (AMD EPYC 9755).", "single points in HSE06, then DD-PBE0, with the search for lower states, in our DFT code, 5 runs (121 atoms): 14 to 19 s each on one H100.", "relaxations of the film with the guest taken out, in r²SCAN at the searches' cutoff, in our DFT code, 2 runs (120 atoms): 146 to 178 s each on 4 vCPUs (AMD EPYC 9755)."]}